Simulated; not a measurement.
{"material": "amorphous Mg₀.₆P₀.₄O₁.₆ on Si", "family": "amorphous insulators on silicon, germanium and other cubic channels", "design": {"channel": "Si", "host": "Mg", "guest": "P", "share": 0.4, "nitrogen": 0}, "what": "one periodic stack of amorphous Mg₀.₆P₀.₄O₁.₆ and Si(001), with two interfaces", "formula": "Mg30O96P20Si88", "method": "A stack is periodic, with two abrupt interfaces on Si(001), and has no native oxide, interlayer, hydrogen or fixed charge. The insulator has just enough extra anions to take the electrons of the faces' cut bonds. The insulator was melted and quenched between the faces by the learned potential PET-MAD, with every mass set to 25 u, under restraints that keep the channel whole, its back bonds free of anions, the anions apart and the film unpolarised. Then r²SCAN relaxed it for up to about eight steps at one k-point, with the channel's inner planes held, and lined up the two sides by the potentials at their atoms. The insulator's edges are medians over 6 cells of the glass alone, which PET-MAD quenched and r²SCAN relaxed. They are from PBE0 with 1/ε∞ of exact exchange, in one snapshot of PET-MAD's zero-point and 300 K vibrations. The channel's edges are HSE06's at r²SCAN's lattice, with the valence edge raised as spin–orbit coupling raises r²SCAN's. The code is our DFT code, but for the channel's lattice and spin–orbit shift and the glass's ε∞, which are VASP's.", "check_against_measurements": {"summary": "This method failed its check, against internal photoemission from one group on 12 channels and photoemission from seven groups on silicon. Between channels, a change in the insulator's conduction edge over the channel's valence edge was 0.68 eV off (root mean square), where 0.5 was allowed and predicting no change gives 0.70. A change of insulator was 0.69 eV off for electrons, against 0.64, and 0.87 for holes, against 0.92. Without silica, both were about twice as far off as predicting no change. Against internal photoemission, the conduction edges of insulators other than silica lay 0.5 eV too low on silicon, on average, and 0.5 eV too high on germanium. Barriers for holes were 0.7 eV too high on average, and Al₂O₃'s and HfO₂'s on silicon 0.9 to 2.3 eV too high. Nine of the alloy channels weren't compared, SiGe among them. The channel's gap, which the barrier for electrons subtracts, is unchecked, as are the density, the permittivity and the bonds.", "properties": {}}, "caveats": ["The potential feels no long-range field, and it sets where the ions near the interface end up, and so the interface's dipole. Melting eight pairs again in r²SCAN moved their mean barriers by up to 0.7 eV, and the standard errors leave that out.", "A stack has a gap if r²SCAN gives it over 0.3 eV at its one k-point. The others are averaged in, and the mean is unsound if they are the majority.", "By our own rule, a cell is partly crystallised if its cations' strongest Bragg peak is over half a perfect crystal's. Glassy ones have 0.15 to 0.4 of it, and some lie between.", "The hybrid's gaps of these glasses can miss those of real films by about 2 eV either way. Silica's is 9.9 eV against a measured 8.9 (Afanas'ev and Stesmans, 2000)."], "against_photoemission": "This very pair wasn't compared. In the check's MgO on Si, the insulator's conduction edge over the channel's valence edge is 0.80 eV below one group's measured value, and the barrier for holes is 0.31 eV above what follows from that group's gap of the insulator. This design may miss by another amount.", "this_stack": {"electron_barrier_ev": 3.424, "hole_barrier_ev": 3.855, "r2scan_gap_at_one_k_point_ev": 0.17}, "mean_of_all_stacks": {"electron_barrier_ev": 3.05, "hole_barrier_ev": 4.231, "percent_with_a_gap": 60.0}, "partly_crystallised": false, "strongest_bragg_peak_of_the_cations": 0.235, "mean_atom_of_the_channel_faces": {"bonds_to_insulator_anions": 2.0, "bonds_to_insulator_cations": 0.062, "bonds_along_the_face": 0.0, "share_with_under_four_bonds": 0.0}, "largest_force_left_ev_angstrom": 0.14, "quench_ps": 13.8, "structure_from_learned_potential": {"lattice_angstrom": [[10.88, 0.0, 0.0], [0.0, 10.88, 0.0], [0.0, 0.0, 31.567]], "sites_fractional": [["Si", 0.0028, 0.9619, 0.4372], ["Si", 0.2729, 0.2779, 0.4282], ["Si", 0.0148, 0.5251, 0.4273], ["Si", 0.2294, 0.7324, 0.4294], ["Si", 0.5017, 0.0227, 0.4303], ["Si", 0.7222, 0.2277, 0.4342], ["Si", 0.4846, 0.4828, 0.4271], ["Si", 0.762, 0.7848, 0.4308], ["Si", 0.1215, 0.377, 0.3875], ["Si", 0.373, 0.1323, 0.3847], ["Si", 0.1285, 0.8733, 0.3847], ["Si", 0.3777, 0.6297, 0.3877], ["Si", 0.6283, 0.371, 0.3866], ["Si", 0.8834, 0.1214, 0.3957], ["Si", 0.6208, 0.8864, 0.3872], ["Si", 0.8653, 0.6318, 0.3881], ["Si", 0.9966, 0.2467, 0.3472], ["Si", 0.2506, 0.0022, 0.3439], ["Si", 0.9977, 0.7489, 0.344], ["Si", 0.2509, 0.5019, 0.3448], ["Si", 0.5014, 0.2525, 0.3428], ["Si", 0.7557, 0.0063, 0.3464], ["Si", 0.5023, 0.7539, 0.3451], ["Si", 0.7501, 0.5005, 0.3449], ["Si", 0.125, 0.125, 0.3016], ["Si", 0.375, 0.375, 0.3016], ["Si", 0.125, 0.625, 0.3016], ["Si", 0.375, 0.875, 0.3016], ["Si", 0.625, 0.125, 0.3016], ["Si", 0.875, 0.375, 0.3016], ["Si", 0.625, 0.625, 0.3016], ["Si", 0.875, 0.875, 0.3016], ["Si", 0.0, 0.0, 0.2585], ["Si", 0.25, 0.25, 0.2585], ["Si", 0.0, 0.5, 0.2585], ["Si", 0.25, 0.75, 0.2585], ["Si", 0.5, 0.0, 0.2585], ["Si", 0.75, 0.25, 0.2585], ["Si", 0.5, 0.5, 0.2585], ["Si", 0.75, 0.75, 0.2585], ["Si", 0.125, 0.375, 0.2154], ["Si", 0.375, 0.125, 0.2154], ["Si", 0.125, 0.875, 0.2154], ["Si", 0.375, 0.625, 0.2154], ["Si", 0.625, 0.375, 0.2154], ["Si", 0.875, 0.125, 0.2154], ["Si", 0.625, 0.875, 0.2154], ["Si", 0.875, 0.625, 0.2154], ["Si", 0.0, 0.25, 0.1723], ["Si", 0.25, 0.0, 0.1723], ["Si", 0.0, 0.75, 0.1723], ["Si", 0.25, 0.5, 0.1723], ["Si", 0.5, 0.25, 0.1723], ["Si", 0.75, 0.0, 0.1723], ["Si", 0.5, 0.75, 0.1723], ["Si", 0.75, 0.5, 0.1723], ["Si", 0.125, 0.125, 0.1292], ["Si", 0.375, 0.375, 0.1292], ["Si", 0.125, 0.625, 0.1292], ["Si", 0.375, 0.875, 0.1292], ["Si", 0.625, 0.125, 0.1292], ["Si", 0.875, 0.375, 0.1292], ["Si", 0.625, 0.625, 0.1292], ["Si", 0.875, 0.875, 0.1292], ["Si", 0.0026, 0.9944, 0.085], ["Si", 0.2456, 0.2539, 0.0842], ["Si", 0.002, 0.4972, 0.0851], ["Si", 0.2512, 0.749, 0.0828], ["Si", 0.4977, 0.0018, 0.0846], ["Si", 0.7459, 0.2506, 0.085], ["Si", 0.4965, 0.5026, 0.0863], ["Si", 0.7505, 0.7495, 0.0877], ["Si", 0.1241, 0.382, 0.0375], ["Si", 0.3734, 0.1295, 0.041], ["Si", 0.1229, 0.8664, 0.0371], ["Si", 0.3775, 0.6225, 0.0391], ["Si", 0.6093, 0.3705, 0.043], ["Si", 0.8729, 0.1213, 0.0439], ["Si", 0.6264, 0.8716, 0.0443], ["Si", 0.8671, 0.6166, 0.045], ["Si", 0.0116, 0.2264, 0.0001], ["Si", 0.228, 0.0258, 0.9991], ["Si", 0.9622, 0.7548, 0.9994], ["Si", 0.2671, 0.4925, 0.9911], ["Si", 0.4677, 0.2748, 0.994], ["Si", 0.767, 0.9771, 0.0008], ["Si", 0.5318, 0.7283, 0.9989], ["Si", 0.7248, 0.5054, 0.0026], ["O", 0.0382, 0.9567, 0.9315], ["Mg", 0.523, 0.8139, 0.6482], ["P", 0.7409, 0.4038, 0.7223], ["P", 0.5331, 0.5244, 0.522], ["O", 0.8986, 0.1992, 0.8135], ["O", 0.5474, 0.9686, 0.8889], ["O", 0.4658, 0.3441, 0.8184], ["Mg", 0.313, 0.3823, 0.7847], ["Mg", 0.1976, 0.9003, 0.7614], ["O", 0.8759, 0.0189, 0.8607], ["O", 0.5291, 0.9212, 0.7007], ["O", 0.4998, 0.0204, 0.7738], ["O", 0.5408, 0.5343, 0.4717], ["O", 0.9017, 0.4907, 0.5505], ["Mg", 0.6644, 0.5364, 0.9188], ["P", 0.1497, 0.1825, 0.7369], ["Mg", 0.7596, 0.7292, 0.5284], ["O", 0.2664, 0.0006, 0.9471], ["O", 0.7366, 0.0143, 0.9507], ["Mg", 0.2749, 0.9509, 0.5031], ["P", 0.6137, 0.5121, 0.6532], ["O", 0.2735, 0.102, 0.5393], ["Mg", 0.6587, 0.8523, 0.9198], ["O", 0.2768, 0.6226, 0.6917], ["O", 0.9355, 0.6896, 0.5103], ["O", 0.6813, 0.121, 0.8257], ["P", 0.8097, 0.1378, 0.845], ["O", 0.1219, 0.6269, 0.4343], ["Mg", 0.8343, 0.5069, 0.8153], ["Mg", 0.6162, 0.1698, 0.7652], ["O", 0.823, 0.6813, 0.805], ["P", 0.5485, 0.4286, 0.8433], ["O", 0.8478, 0.8101, 0.7396], ["Mg", 0.1031, 0.7757, 0.5148], ["O", 0.0078, 0.4765, 0.8113], ["P", 0.1383, 0.3918, 0.6398], ["Mg", 0.0775, 0.963, 0.6636], ["O", 0.1262, 0.1319, 0.9927], ["O", 0.196, 0.0109, 0.6166], ["O", 0.2508, 0.7817, 0.4761], ["O", 0.1458, 0.089, 0.7752], ["O", 0.784, 0.2677, 0.5827], ["O", 0.1986, 0.5102, 0.7577], ["O", 0.6864, 0.9044, 0.6388], ["Mg", 0.8814, 0.2007, 0.7452], ["O", 0.2727, 0.2566, 0.7364], ["O", 0.8226, 0.7925, 0.9005], ["Mg", 0.2002, 0.6578, 0.8984], ["O", 0.7367, 0.2888, 0.4791], ["O", 0.8063, 0.8181, 0.5775], ["O", 0.3755, 0.8573, 0.6146], ["P", 0.7042, 0.1526, 0.5915], ["O", 0.2532, 0.3089, 0.6461], ["P", 0.912, 0.6847, 0.9063], ["Mg", 0.5792, 0.9567, 0.8266], ["O", 0.2309, 0.2281, 0.4746], ["Mg", 0.2016, 0.1822, 0.5947], ["O", 0.6118, 0.6867, 0.8869], ["P", 0.9913, 0.7802, 0.7433], ["P", 0.4933, 0.6883, 0.8613], ["O", 0.6909, 0.5197, 0.6977], ["O", 0.7684, 0.4395, 0.9592], ["Mg", 0.7316, 0.4331, 0.5606], ["O", 0.1176, 0.1172, 0.6959], ["O", 0.3665, 0.3807, 0.9798], ["O", 0.5651, 0.3914, 0.5343], ["Mg", 0.0273, 0.4673, 0.7449], ["O", 0.1578, 0.0761, 0.8776], ["O", 0.0659, 0.8688, 0.7161], ["O", 0.7495, 0.0964, 0.7333], ["O", 0.0106, 0.6517, 0.7261], ["O", 0.4847, 0.1403, 0.7088], ["O", 0.9468, 0.2331, 0.9541], ["P", 0.805, 0.9121, 0.6125], ["O", 0.3186, 0.9748, 0.7254], ["O", 0.6796, 0.4333, 0.8279], ["O", 0.0324, 0.8152, 0.7887], ["O", 0.5285, 0.2084, 0.9551], ["O", 0.3779, 0.3822, 0.4387], ["O", 0.0266, 0.3618, 0.879], ["Mg", 0.6674, 0.0429, 0.6834], ["O", 0.4149, 0.5303, 0.748], ["O", 0.3831, 0.6976, 0.8896], ["O", 0.6959, 0.7527, 0.4732], ["O", 0.7377, 0.8833, 0.8052], ["Mg", 0.2555, 0.4973, 0.5576], ["O", 0.5152, 0.4151, 0.6584], ["O", 0.6351, 0.3374, 0.7424], ["O", 0.1536, 0.7961, 0.6315], ["P", 0.9802, 0.5565, 0.5188], ["O", 0.8801, 0.8756, 0.4384], ["P", 0.3219, 0.2232, 0.5183], ["O", 0.018, 0.7117, 0.8765], ["O", 0.8628, 0.8634, 0.991], ["Mg", 0.6184, 0.1205, 0.9156], ["O", 0.1781, 0.3239, 0.8223], ["Mg", 0.89, 0.3681, 0.9188], ["Mg", 0.4014, 0.296, 0.687], ["Mg", 0.901, 0.0749, 0.9244], ["Mg", 0.4832, 0.6802, 0.7751], ["O", 0.789, 0.2085, 0.8879], ["Mg", 0.0895, 0.1703, 0.8299], ["P", 0.1611, 0.974, 0.9102], ["O", 0.0773, 0.954, 0.4808], ["O", 0.0709, 0.452, 0.6773], ["P", 0.1012, 0.4275, 0.8445], ["O", 0.5093, 0.8133, 0.9576], ["O", 0.6053, 0.1286, 0.4454], ["O", 0.4074, 0.5638, 0.5357], ["O", 0.8175, 0.3228, 0.6919], ["O", 0.0468, 0.3065, 0.6159], ["O", 0.8364, 0.4496, 0.7544], ["O", 0.4197, 0.9826, 0.4688], ["Mg", 0.9068, 0.837, 0.8399], ["O", 0.6427, 0.5959, 0.5398], ["O", 0.2211, 0.8573, 0.8927], ["P", 0.2922, 0.5994, 0.7384], ["O", 0.5449, 0.4261, 0.8911], ["O", 0.2143, 0.5711, 0.9533], ["O", 0.6536, 0.1571, 0.6358], ["O", 0.8474, 0.5619, 0.8951], ["O", 0.9643, 0.6793, 0.9526], ["O", 0.6416, 0.7234, 0.7547], ["O", 0.1166, 0.5768, 0.5288], ["O", 0.4939, 0.788, 0.827], ["P", 0.7525, 0.7714, 0.7767], ["Mg", 0.1309, 0.6372, 0.6602], ["O", 0.8034, 0.0439, 0.5887], ["O", 0.7177, 0.4733, 0.6222], ["O", 0.5688, 0.6406, 0.6452], ["O", 0.1758, 0.5066, 0.6133], ["O", 0.1914, 0.5246, 0.8581], ["O", 0.9711, 0.4819, 0.4753], ["O", 0.49, 0.5691, 0.8314], ["P", 0.2407, 0.8776, 0.6046], ["Mg", 0.8647, 0.3445, 0.6328], ["P", 0.4511, 0.0112, 0.7274], ["O", 0.3029, 0.7254, 0.7623], ["Mg", 0.3981, 0.8826, 0.9152], ["O", 0.2136, 0.8551, 0.5568], ["O", 0.9173, 0.918, 0.6402], ["O", 0.6314, 0.6176, 0.9804], ["Mg", 0.5807, 0.2269, 0.5079], ["O", 0.6112, 0.131, 0.557], ["O", 0.261, 0.3187, 0.5499], ["O", 0.0444, 0.2762, 0.7456]]}, "structure_after_r2scan": {"lattice_angstrom": [[10.88, 0.0, 0.0], [0.0, 10.88, 0.0], [0.0, 0.0, 31.567]], "sites_fractional": [["Si", 0.9865, 0.9697, 0.4371], ["Si", 0.2725, 0.2723, 0.4301], ["Si", 0.0212, 0.5244, 0.4251], ["Si", 0.2253, 0.7379, 0.4315], ["Si", 0.5138, 0.0168, 0.4333], ["Si", 0.7202, 0.2371, 0.4379], ["Si", 0.4774, 0.4825, 0.4302], ["Si", 0.7641, 0.7719, 0.4327], ["Si", 0.1254, 0.3723, 0.387], ["Si", 0.3757, 0.1252, 0.3879], ["Si", 0.1236, 0.8785, 0.3862], ["Si", 0.3755, 0.6323, 0.3893], ["Si", 0.6247, 0.3753, 0.3885], ["Si", 0.8762, 0.128, 0.3955], ["Si", 0.6234, 0.879, 0.3885], ["Si", 0.8689, 0.6287, 0.3869], ["Si", 0.9963, 0.2464, 0.3468], ["Si", 0.2509, 0.0016, 0.3449], ["Si", 0.9986, 0.7508, 0.3448], ["Si", 0.2522, 0.5023, 0.3457], ["Si", 0.5006, 0.2503, 0.3451], ["Si", 0.7534, 0.0044, 0.3476], ["Si", 0.5014, 0.7527, 0.3456], ["Si", 0.749, 0.4991, 0.3451], ["Si", 0.125, 0.125, 0.3016], ["Si", 0.375, 0.375, 0.3016], ["Si", 0.125, 0.625, 0.3016], ["Si", 0.375, 0.875, 0.3016], ["Si", 0.625, 0.125, 0.3016], ["Si", 0.875, 0.375, 0.3016], ["Si", 0.625, 0.625, 0.3016], ["Si", 0.875, 0.875, 0.3016], ["Si", 0.0, 0.0, 0.2585], ["Si", 0.25, 0.25, 0.2585], ["Si", 0.0, 0.5, 0.2585], ["Si", 0.25, 0.75, 0.2585], ["Si", 0.5, 0.0, 0.2585], ["Si", 0.75, 0.25, 0.2585], ["Si", 0.5, 0.5, 0.2585], ["Si", 0.75, 0.75, 0.2585], ["Si", 0.125, 0.375, 0.2154], ["Si", 0.375, 0.125, 0.2154], ["Si", 0.125, 0.875, 0.2154], ["Si", 0.375, 0.625, 0.2154], ["Si", 0.625, 0.375, 0.2154], ["Si", 0.875, 0.125, 0.2154], ["Si", 0.625, 0.875, 0.2154], ["Si", 0.875, 0.625, 0.2154], ["Si", 0.0, 0.25, 0.1723], ["Si", 0.25, 0.0, 0.1723], ["Si", 0.0, 0.75, 0.1723], ["Si", 0.25, 0.5, 0.1723], ["Si", 0.5, 0.25, 0.1723], ["Si", 0.75, 0.0, 0.1723], ["Si", 0.5, 0.75, 0.1723], ["Si", 0.75, 0.5, 0.1723], ["Si", 0.125, 0.125, 0.1292], ["Si", 0.375, 0.375, 0.1292], ["Si", 0.125, 0.625, 0.1292], ["Si", 0.375, 0.875, 0.1292], ["Si", 0.625, 0.125, 0.1292], ["Si", 0.875, 0.375, 0.1292], ["Si", 0.625, 0.625, 0.1292], ["Si", 0.875, 0.875, 0.1292], ["Si", 0.0039, 0.994, 0.0856], ["Si", 0.2467, 0.253, 0.0846], ["Si", 0.0046, 0.4955, 0.0859], ["Si", 0.2543, 0.7473, 0.0838], ["Si", 0.4994, 0.0007, 0.0857], ["Si", 0.7475, 0.2499, 0.086], ["Si", 0.4983, 0.5018, 0.0868], ["Si", 0.7518, 0.7488, 0.0884], ["Si", 0.1269, 0.3828, 0.0378], ["Si", 0.3781, 0.1288, 0.0424], ["Si", 0.1285, 0.8671, 0.0387], ["Si", 0.3817, 0.6237, 0.0397], ["Si", 0.6133, 0.3699, 0.0443], ["Si", 0.8748, 0.1224, 0.045], ["Si", 0.6283, 0.8725, 0.0455], ["Si", 0.8715, 0.6167, 0.0466], ["Si", 0.0155, 0.2256, 0.0018], ["Si", 0.2327, 0.0263, 0.0012], ["Si", 0.9697, 0.7563, 0.0028], ["Si", 0.2747, 0.4913, 0.993], ["Si", 0.4738, 0.2725, 0.9964], ["Si", 0.7715, 0.9757, 0.0033], ["Si", 0.5374, 0.7289, 0.0002], ["Si", 0.73, 0.5053, 0.0051], ["O", 0.0475, 0.9573, 0.9354], ["Mg", 0.5374, 0.7827, 0.6448], ["P", 0.7685, 0.3877, 0.7196], ["P", 0.5261, 0.5145, 0.5254], ["O", 0.923, 0.1961, 0.8223], ["O", 0.5602, 0.9679, 0.8884], ["O", 0.4777, 0.3415, 0.8229], ["Mg", 0.3312, 0.3715, 0.7872], ["Mg", 0.2223, 0.8849, 0.7605], ["O", 0.885, 0.0051, 0.8635], ["O", 0.5513, 0.8992, 0.6956], ["O", 0.5348, 0.0089, 0.767], ["O", 0.5271, 0.5353, 0.4753], ["O", 0.8817, 0.5105, 0.5422], ["Mg", 0.6794, 0.539, 0.9208], ["P", 0.1635, 0.1681, 0.7402], ["Mg", 0.7839, 0.6841, 0.5314], ["O", 0.2744, 0.0014, 0.95], ["O", 0.7415, 0.0113, 0.9534], ["Mg", 0.3316, 0.9142, 0.5138], ["P", 0.6218, 0.4774, 0.6488], ["O", 0.2799, 0.0771, 0.5378], ["Mg", 0.6692, 0.8533, 0.9206], ["O", 0.2983, 0.6061, 0.6919], ["O", 0.9694, 0.6879, 0.5063], ["O", 0.7064, 0.1087, 0.8219], ["P", 0.8261, 0.1274, 0.847], ["O", 0.1283, 0.6237, 0.4353], ["Mg", 0.8487, 0.4908, 0.811], ["Mg", 0.6707, 0.1399, 0.76], ["O", 0.8397, 0.6693, 0.8082], ["P", 0.5643, 0.426, 0.8456], ["O", 0.8684, 0.7865, 0.74], ["Mg", 0.0894, 0.8206, 0.5145], ["O", 0.0235, 0.467, 0.812], ["P", 0.1413, 0.3677, 0.6423], ["Mg", 0.0816, 0.9466, 0.6637], ["O", 0.1317, 0.1329, 0.9957], ["O", 0.2075, 0.9932, 0.6198], ["O", 0.2434, 0.794, 0.4777], ["O", 0.1705, 0.0725, 0.7772], ["O", 0.8127, 0.2391, 0.5679], ["O", 0.2201, 0.4965, 0.7588], ["O", 0.6961, 0.8808, 0.6285], ["Mg", 0.9296, 0.1666, 0.7186], ["O", 0.2868, 0.2382, 0.7357], ["O", 0.8347, 0.7905, 0.9051], ["Mg", 0.2135, 0.6556, 0.8987], ["O", 0.7292, 0.2944, 0.4842], ["O", 0.8496, 0.7836, 0.5777], ["O", 0.3835, 0.8361, 0.6153], ["P", 0.7333, 0.1294, 0.5821], ["O", 0.2553, 0.2806, 0.6452], ["P", 0.9253, 0.6846, 0.9104], ["Mg", 0.5985, 0.9517, 0.8251], ["O", 0.2271, 0.2193, 0.4763], ["Mg", 0.2096, 0.1614, 0.5951], ["O", 0.6236, 0.6882, 0.8886], ["P", 0.0128, 0.7656, 0.7438], ["P", 0.5076, 0.6881, 0.8617], ["O", 0.7045, 0.4898, 0.6919], ["O", 0.776, 0.4372, 0.9627], ["Mg", 0.738, 0.3996, 0.5472], ["O", 0.1084, 0.1053, 0.7001], ["O", 0.3726, 0.3782, 0.9828], ["O", 0.5515, 0.3776, 0.534], ["Mg", 0.0482, 0.4522, 0.7464], ["O", 0.1665, 0.0736, 0.8801], ["O", 0.0808, 0.8614, 0.7173], ["O", 0.7893, 0.0683, 0.7227], ["O", 0.04, 0.6402, 0.7248], ["O", 0.5043, 0.1191, 0.6993], ["O", 0.9523, 0.2313, 0.9556], ["P", 0.8208, 0.8917, 0.6055], ["O", 0.343, 0.9604, 0.724], ["O", 0.6943, 0.429, 0.8292], ["O", 0.0525, 0.7974, 0.7893], ["O", 0.5359, 0.2042, 0.9581], ["O", 0.375, 0.3777, 0.4419], ["O", 0.0441, 0.372, 0.8834], ["Mg", 0.6951, 0.0144, 0.6754], ["O", 0.4364, 0.5199, 0.7498], ["O", 0.3956, 0.7006, 0.889], ["O", 0.7175, 0.7308, 0.4772], ["O", 0.7572, 0.8719, 0.8038], ["Mg", 0.2572, 0.4718, 0.5604], ["O", 0.5208, 0.3854, 0.6575], ["O", 0.6743, 0.3117, 0.7424], ["O", 0.1604, 0.7794, 0.6347], ["P", 0.9901, 0.5497, 0.5147], ["O", 0.8715, 0.8756, 0.4337], ["P", 0.3209, 0.2015, 0.5171], ["O", 0.0303, 0.7096, 0.88], ["O", 0.8687, 0.8631, 0.9947], ["Mg", 0.6266, 0.1206, 0.917], ["O", 0.1946, 0.3178, 0.8262], ["Mg", 0.905, 0.3738, 0.9216], ["Mg", 0.4062, 0.2693, 0.6841], ["Mg", 0.9066, 0.0703, 0.9262], ["Mg", 0.5011, 0.6717, 0.7756], ["O", 0.7895, 0.1922, 0.8899], ["Mg", 0.104, 0.1632, 0.8301], ["P", 0.169, 0.973, 0.9129], ["O", 0.0427, 0.9692, 0.4831], ["O", 0.094, 0.4262, 0.683], ["P", 0.1173, 0.4253, 0.8462], ["O", 0.5164, 0.813, 0.9586], ["O", 0.6096, 0.1309, 0.4473], ["O", 0.4036, 0.5562, 0.5419], ["O", 0.8505, 0.3108, 0.6893], ["O", 0.0434, 0.2863, 0.6199], ["O", 0.8565, 0.4541, 0.7494], ["O", 0.4566, 0.9661, 0.4756], ["Mg", 0.923, 0.8278, 0.8409], ["O", 0.6389, 0.5794, 0.5425], ["O", 0.2295, 0.8556, 0.8963], ["P", 0.3134, 0.5852, 0.7388], ["O", 0.564, 0.4257, 0.8935], ["O", 0.2272, 0.5698, 0.9542], ["O", 0.7289, 0.1415, 0.6304], ["O", 0.8615, 0.5611, 0.9018], ["O", 0.9807, 0.6827, 0.9566], ["O", 0.662, 0.7048, 0.7558], ["O", 0.1175, 0.5263, 0.5298], ["O", 0.5107, 0.7851, 0.8265], ["P", 0.7724, 0.7553, 0.7776], ["Mg", 0.1443, 0.6146, 0.6639], ["O", 0.8073, 0.0055, 0.5722], ["O", 0.7161, 0.4276, 0.616], ["O", 0.5807, 0.6076, 0.6406], ["O", 0.1773, 0.4831, 0.6159], ["O", 0.2075, 0.5256, 0.8573], ["O", 0.9706, 0.4765, 0.4714], ["O", 0.5063, 0.5666, 0.8334], ["P", 0.2479, 0.8583, 0.6074], ["Mg", 0.8527, 0.3017, 0.6274], ["P", 0.4768, 0.9946, 0.7218], ["O", 0.3209, 0.7131, 0.762], ["Mg", 0.4091, 0.8837, 0.9149], ["O", 0.2191, 0.8397, 0.5596], ["O", 0.9188, 0.9309, 0.6368], ["O", 0.6374, 0.6175, 0.9833], ["Mg", 0.5641, 0.2119, 0.5088], ["O", 0.613, 0.1215, 0.5589], ["O", 0.2683, 0.2924, 0.5516], ["O", 0.0596, 0.2596, 0.7519]]}, "definitions": "The barrier for holes is the channel's valence edge less the insulator's, and that for electrons is the insulator's conduction edge less the channel's. By our own rule, the glass's valence edge passes over one filled level for every 20 anions, which in oxides usually puts it 0.2 to 0.7 eV under the highest, and with nitrogen can put it further. Its conduction edge passes over up to as many empty levels that are spread over fewer than ten atoms.", "run_times": ["r²SCAN and HSE06 on the channel's crystal in our DFT code (8 atoms): 26 s on 16 vCPUs (Intel Xeon).", "melt, quench and vibrations of the glass with PET-MAD, 6 runs (117 atoms): 2,552 to 2,746 s each on 4 vCPUs (AMD EPYC).", "r²SCAN relaxation of the glass in our DFT code, 6 runs (117 atoms): 123 to 1,277 s each on 16 vCPUs (AMD EPYC, Intel Xeon).", "levels of the glass in our DFT code, once with HSE06 and twice with dielectric-dependent PBE0, 6 runs (117 atoms): 252 to 378 s each on 16 vCPUs (AMD EPYC, Intel Xeon).", "melt and quench of the insulator on the channel with PET-MAD, 10 runs (234 atoms): 1,162 to 1,395 s each on 16 vCPUs (AMD EPYC, Intel Xeon).", "r²SCAN relaxation of the stack in our DFT code, 10 runs (234 atoms): 150 to 381 s each on 16 vCPUs (Intel Xeon)."]}